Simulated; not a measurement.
{"formula": "C10H9ClO3", "space_group": "P-1", "property": "refractive index and optical absorption", "method": {"name": "r²SCAN+rVV10 by independent particles, moved to HSE06's gap, without excitons, local fields, phonons or spin–orbit coupling", "program": "dft", "known_error": "In our tests on three crystals of molecules or rare-gas atoms the refractive index was 6 to 9% too high, partly because their relaxed cells are denser than the measured ones."}, "notes": ["Local fields, which are strong in a molecule or a molecular ion, would lower the index most along its bonds, and can halve the birefringence, though they hardly changed a carbonate's.", "The onsets rest on HSE06's gap, which is too narrow in such crystals, and leave out excitons, which lower a real edge and so take back much of that error, or reverse it. In our two tests, that gap lay 0.3 and 0.4 eV above the measured edge of absorption.", "Coordinates of k are in the reciprocal axes of the conventional cell.", "The remaining notes are on the crystal's structure and ground state.", "In a crystal of molecules, the gap in r²SCAN+rVV10 was typically 35 to 45% narrower than by G₀W₀ in our tests."], "values": {"refractive_index_at_long_wavelengths": 1.85, "electronic_permittivity": 3.49, "refractive_index_at_589_nm": 1.96, "refractive_index_at_589_nm_by_polarisation": {"at 47° from a": 1.57, "at 36° from c": 1.94, "at 39° from b": 2.36}, "birefringence_at_long_wavelengths": 0.579, "birefringence_at_589_nm": 0.79, "abbe_number": 8.2, "onset_of_direct_absorption_at_1_per_μm_eV": 3.06, "onset_above_band_gap_eV": 0.01, "onset_of_direct_absorption_at_10_per_μm_eV": 3.22, "direct_absorption_at_589_nm_per_μm": 0, "efficiency_of_an_ideal_solar_cell_0.5_μm_thick_by_direct_absorption_percent": 3.9}, "structure": {"cell": {"a": 4.951, "b": 7.838, "c": 11.799, "alpha": 99.82, "beta": 88.74, "gamma": 101.4}, "sites": [["C", "2i", 0.0073, 0.0586, 0.3263], ["C", "2i", 0.0563, 0.7789, 0.6665], ["C", "2i", 0.1357, 0.1051, 0.748], ["C", "2i", 0.2193, 0.0391, 0.4047], ["C", "2i", 0.2462, 0.7205, 0.7346], ["C", "2i", 0.3231, 0.7975, 0.8487], ["C", "2i", 0.3515, 0.5696, 0.6848], ["C", "2i", 0.3889, 0.4132, 0.1421], ["C", "2i", 0.4624, 0.4936, 0.2542], ["C", "2i", 0.5016, 0.7312, 0.91], ["H", "2i", 0.0439, 0.3213, 0.4027], ["H", "2i", 0.1603, 0.217, 0.7032], ["H", "2i", 0.2301, 0.9051, 0.8911], ["H", "2i", 0.2448, 0.4636, 0.095], ["H", "2i", 0.3349, 0.0928, 0.779], ["H", "2i", 0.3334, 0.3856, 0.5502], ["H", "2i", 0.374, 0.6048, 0.2946], ["H", "2i", 0.4182, 0.8718, 0.4485], ["H", "2i", 0.4428, 0.2089, 0.002], ["O", "2i", 0.2697, 0.8785, 0.3924], ["O", "2i", 0.2669, 0.4947, 0.5769], ["O", "2i", 0.3452, 0.1607, 0.4782], ["Cl", "2i", 0.0591, 0.829, 0.1244]], "relaxed_in": "r²SCAN+rVV10", "starting_structure": "a measured one from the Crystallography Open Database"}, "ground_state": {"method": "r²SCAN+rVV10", "program": "dft", "energy_above_hull_meV_per_atom": 209, "magnetic_order": "none"}, "notes_on_the_results": {"notes": ["Every transition is moved up by 0.71 eV, which makes the least direct gap 3.06 eV, as in HSE06. That is also its band gap, to within 0.02 eV.", "The transition across r²SCAN+rVV10's least direct gap, at the zone-boundary point k = (0.5, −0.5, 0), is allowed: its Kane energy 2|p|²/m is 1.09 eV, as a mean over polarisations.", "Some polarisation reaches 1 per μm at 3.06 eV, and at 3.31 eV all of them do, a spread of 0.25 eV. The first polarisation lies at 36° from b and the last at 47° from c, 89° apart.", "Up to 10 eV, the mean ε₂, smoothed by 0.1 eV, has 5 peaks, of which the lowest in energy and the most prominent are 5.0 at 3.4 eV, 3.8 at 4.1 eV, 3.6 at 6.2 eV and 1.3 at 8.4 eV.", "The mean indices, the absorption, its onsets and the efficiency are from n and k averaged over the three principal polarisations, whose permittivities are the eigenvalues of the complex tensor. The electronic permittivity is the mean of those eigenvalues in the static limit, and so needn't be the mean index squared.", "Sunlight (AM1.5G) offers 1.6 mA/cm² above the band gap of 3.05 eV, of which a film 500 nm thick on a mirror, with no reflection at its front, absorbs 1.5. With only the radiative loss of a perfect absorber with that gap, a film's efficiency would be 3.9%.", "At photon energies where a polarisation has a negative ε₁ and an ε₂ under 0.05, it reflects light and hardly absorbs it, so its k counts as zero in the absorption, the onsets and the efficiency.", "The remaining notes are on the crystal's structure and ground state.", "Its volume ends 5% smaller than in the measured structure from which it began. The calculation leaves out thermal and zero-point expansion."]}, "run_times": {"this_property": ["HSE06 single point with band energies (46 atoms, 30 k-points, bands at 7 k-points): 27 s on 32 vCPUs (AMD EPYC).", "r²SCAN+rVV10 single point with independent-particle optics (46 atoms, 48 k-points, 24-point k-mesh for the optics, 183 bands, k·p interpolation between the k-points): 24 s on 16 vCPUs (AMD EPYC).", "r²SCAN+rVV10 single point with independent-particle optics (46 atoms, 48 k-points, 1 k-point for the optics, 60 empty bands): 24 s on 16 vCPUs (AMD EPYC).", "Together these used 27 vCPU-minutes."]}}